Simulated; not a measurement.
{"material": "amorphous Ta₅₆Nb₃₀Bi₁₄ oxide", "nominal_atomic_percent": {"Bi": 4.17, "Nb": 8.93, "O": 70.24, "Ta": 16.67}, "how_its_cells_were_made": "The learned potential PET-MAD-S 1.6 cooled 6 melts of about 101 atoms (starting temperature 3900 to 4400 K) at 87 to 97 K/ps, with its pressure corrected to DFT's, to 45% of their starting temperature, and then to 300 K in a few ps. VASP, in r²SCAN+rVV10 without spin, then relaxed each glass's atoms and volume at 0 K. Springs kept the hot anions from pairing. So fast a quench leaves more disorder than a real glass has, and the composition may really crystallise or unmix.", "cell": "Number 3 of 6. One cell's values scatter about the glass's.", "atoms_in_the_cell": {"Bi": 4, "Nb": 9, "O": 71, "Ta": 17}, "structure": {"method": "A learned potential's quench, last relaxed in r²SCAN+rVV10 by our DFT code.", "cubic_cell_side_angstrom": 11.299, "positions_angstrom": {"Bi": [[7.03, 4.27, 9.99], [8.64, 8.86, 5.22], [9.59, 6.13, 7.85], [7.57, 2.34, 7.15]], "Nb": [[0.52, 8.03, 3.56], [0.47, 9.8, 6.8], [11.1, 4.32, 3.67], [8.7, 1.4, 3.94], [7.4, 9.06, 8.87], [7.88, 5.42, 4.71], [0.87, 3.99, 6.65], [10.11, 3.17, 0.27], [5.14, 1.46, 0.55]], "O": [[6.4, 9.14, 10.55], [10.21, 1.66, 10.07], [5.5, 10.14, 8.44], [2.87, 3.51, 7.03], [9.3, 1.6, 1.03], [11.25, 9.47, 2.34], [8.97, 4.45, 10.92], [3.89, 8.59, 0.5], [4.19, 11.19, 1.18], [8.57, 6.71, 6.05], [8.67, 7.76, 9.02], [5.19, 3.63, 7.93], [0.63, 3.48, 11.11], [7.44, 2.43, 3.14], [9.54, 1.79, 7.46], [10.34, 3.77, 2.0], [0.73, 1.94, 6.54], [5.35, 9.66, 3.05], [3.15, 3.91, 10.0], [1.35, 8.79, 0.13], [0.93, 0.1, 0.52], [7.64, 2.26, 9.77], [8.07, 4.68, 8.21], [1.41, 4.32, 2.25], [1.84, 7.22, 2.17], [3.91, 4.03, 2.79], [8.2, 10.79, 9.12], [1.43, 6.47, 10.07], [5.96, 7.44, 8.87], [5.83, 3.14, 1.1], [3.18, 2.21, 0.86], [9.38, 5.28, 3.67], [4.67, 10.88, 5.19], [0.01, 11.02, 8.15], [0.84, 5.99, 3.97], [5.19, 3.23, 5.05], [3.27, 5.3, 4.96], [9.15, 11.11, 3.05], [1.23, 8.68, 5.06], [6.82, 0.51, 0.33], [3.92, 6.1, 7.47], [7.98, 3.85, 5.6], [4.23, 1.05, 7.55], [2.6, 0.86, 4.23], [10.72, 4.7, 5.74], [3.82, 8.55, 7.86], [0.02, 11.07, 5.32], [4.76, 1.76, 10.07], [1.86, 1.74, 8.94], [2.35, 10.51, 6.78], [10.22, 2.48, 4.36], [5.96, 5.8, 6.09], [7.16, 7.43, 4.0], [0.26, 1.05, 2.8], [6.97, 8.65, 6.94], [1.26, 3.35, 4.63], [2.6, 10.07, 2.54], [0.01, 3.65, 8.27], [3.67, 7.21, 9.89], [7.9, 0.84, 5.47], [3.32, 10.35, 10.09], [1.18, 8.39, 7.98], [1.37, 5.74, 7.34], [6.52, 4.97, 3.39], [4.27, 6.77, 2.9], [4.71, 8.23, 5.43], [10.07, 7.82, 3.98], [9.5, 10.55, 0.18], [10.15, 8.85, 6.71], [3.14, 5.52, 0.89], [5.02, 1.4, 2.85]], "Ta": [[2.44, 10.3, 0.56], [3.54, 2.51, 8.69], [2.37, 3.77, 0.45], [5.38, 7.36, 7.07], [4.62, 8.95, 9.86], [0.82, 1.32, 4.59], [11.17, 1.63, 8.36], [4.46, 4.43, 6.3], [4.16, 10.6, 6.97], [2.48, 7.25, 0.24], [2.73, 5.54, 3.13], [5.4, 7.96, 3.72], [5.63, 3.33, 3.1], [10.61, 11.05, 1.66], [2.29, 6.97, 8.4], [4.0, 11.14, 3.32], [8.43, 0.64, 10.64]]}}, "density": {"method": "The volume that VASP's r²SCAN+rVV10 gave after the learned potential's quench.", "known_error": "It was 4% from the measured density (root mean square) in 45 oxide glasses and dense films.", "g_per_cm3": 6.77}, "thermal_conductivity": {"method": "Calculated by the harmonic theory of Allen and Feldman, in r²SCAN+rVV10 without spin, by our plane-wave PAW DFT code. That relaxed the cell's atoms again at its volume, to 0.003 eV/Å, and found its force constants by perturbation theory, at 500 eV and Γ. They were interpolated to 4×4×4 wavevectors, with the long-ranged forces of the Born charges. A mode's diffusivity sums its couplings to the others by the heat flux, and we gave that sum's delta function a Gaussian's standard deviation of 1.1 meV, which is four spacings of the lower half of the modes. The modes have Bose–Einstein statistics, and the structure is frozen at every temperature. Anharmonicity, the long free paths of sound waves, any electrons' heat and a film's interfaces are left out.", "known_error": "It usually reads low, and it failed its check on films. For about 55 bulk oxide glasses at room temperature, it gave a median 0.8 of the measured value, and 0.65 to 1.1 for eight in ten. About a quarter of those were measured as diffusivities, which we multiplied by our own heat capacities. For 19 oxide and nitride films the median was 0.8 too, but that range was 0.5 to 1.6, and it predicted the changes between one laboratory's films no better than assuming none. In–Zn and In–Ga–Zn oxides read 0.45 to 0.75, and no oxide of Hf or Zr could be checked. Other temperatures are nearly unchecked, and the cold values can be much lower still, as Si₃N₄'s was at 100 K.", "at_300_k_w_per_m_k": 0.611, "along_x_y_and_z_at_300_k_w_per_m_k": [0.586, 0.604, 0.644], "by_temperature_w_per_m_k": {"100 K": 0.307, "150 K": 0.42, "200 K": 0.504, "250 K": 0.566, "300 K": 0.611, "400 K": 0.672, "500 K": 0.707, "600 K": 0.728}}, "dielectric_response": {"method": "Perturbation theory in r²SCAN+rVV10 by our DFT code, on a shifted 2×2×2 mesh, with the ions' part from the harmonic modes at Γ. One soft mode can dominate that part in a cell.", "known_error": "These weren't themselves checked against measurements. In 356 oxide cells both constants were a median 2% above those of a method in VASP, whose static constant erred by about 25% against measured oxides. That one was 1.6 to 1.8 times too high for five of nine films with much La or Zr, and only 0.4 to 0.6 of the four highest measured constants, those of Nb₂O₅, SrTa₂O₆, LaLuO₃ and a bismuth borate.", "electronic_dielectric_constant": 4.48, "static_dielectric_constant": 21.1, "mean_born_charges_e": {"Bi": 4.28, "Nb": 6.11, "O": -2.52, "Ta": 6.27}}, "run_times": ["r²SCAN+rVV10 relaxation, perturbation theory with a field and Allen–Feldman sums in our DFT code (101 atoms): 675 s on 16 vCPUs (AMD EPYC)."]}